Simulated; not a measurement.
{"formula": "Rb3As2Br9", "space_group": "P-3m1", "property": "effective masses", "method": {"name": "r²SCAN+rVV10 without spin–orbit coupling or phonons, as the bare bands' conductivity masses, averaged over each edge's carriers at 300 K", "program": "The DFT code and BoltzTraP2 26.3.1", "known_error": "In our tests against HSE06 with spin–orbit coupling, r²SCAN's mean masses were 8% off for the electrons of 12 semiconductors and 13% off for the holes of nine, which were mostly too light."}, "notes": ["A carrier's mass is the harmonic mean over directions.", "The distance to the next band is the least at one k-point, among the states within 0.1 eV of the edge.", "Coordinates of k are in the reciprocal axes of the conventional cell.", "The remaining notes are on the crystal's structure and ground state.", "The gap of a halide in r²SCAN+rVV10 is typically 25 to 35% too narrow, by our tests."], "values": {"electron_mass_mₑ": 0.35, "electron_masses_by_direction_mₑ": {"in the ab plane": 0.33, "along c": 0.4}, "electron_density_of_states_mass_mₑ": 0.38, "effective_density_of_conduction_states_at_300_K_per_cm3": 6e+18, "conduction_bottom_at": "Γ", "distance_to_the_next_conduction_band_eV": 0.71, "hole_mass_mₑ": 1.0, "hole_masses_by_direction_mₑ": {"in the ab plane": 2.4, "along c": 0.49}, "hole_density_of_states_mass_mₑ": 2.7, "effective_density_of_valence_states_at_300_K_per_cm3": 1.1e+20, "valence_top_at": "near k = (0.08, 0.07, 0)", "distance_to_the_next_valence_band_eV": 0.58}, "structure": {"cell": {"a": 7.51, "c": 9.24}, "sites": [["Rb", "1a", 0, 0, 0], ["Rb", "2d", "1/3", "2/3", 0.3224], ["As", "2d", "1/3", "2/3", 0.8095], ["Br", "3e", 0.5, 0, 0], ["Br", "6i", 0.171, 0.829, 0.6646]], "relaxed_in": "r²SCAN+rVV10", "starting_structure": "a calculated one, made by putting other elements into a structure from the Materials Project or the Crystallography Open Database and relaxing it with the learned potential PET-OMat"}, "ground_state": {"method": "r²SCAN+rVV10", "program": "dft", "energy_above_hull_meV_per_atom": 0, "magnetic_order": "none"}, "notes_on_the_results": {"notes": ["The valence band comes within 0.02 eV of its top at Γ too."]}, "run_times": {"this_property": ["r²SCAN+rVV10 single point with band energies, 6 runs (14 atoms, 18 k-points): from 9 s (bands at 24 k-points) to 36 s (bands at 320 k-points) on 16 vCPUs, summing to 1.7 min.", "r²SCAN+rVV10 single point with band energies (14 atoms, 18 k-points, bands at 1 k-point): 11 s on 4 vCPUs (Intel Xeon).", "BoltzTraP2, band interpolation and Boltzmann transport (14 atoms, 5 bands, 469 irreducible k-points): 8 s on 4 vCPUs (Intel Xeon).", "Together these used 28 vCPU-minutes."]}}